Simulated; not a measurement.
{"property": "capture of carriers at a defect's level", "host": "α-quartz SiO₂", "formula": "SiO2", "space_group": "P3_221", "defect": "Ge on a site of Si next to an interstitial Cu", "symbol": "Ge_Si–Cu_i", "level": "(0/-1)", "method": "Every value is calculated by DFT, and not measured, in our plane-wave PAW DFT code. Each is under its method's name: the screened hybrid HSE06; DD-r²SCAN, which is r²SCAN with a share of 1/ε∞ = 0.417 of unscreened exact exchange; the middle-range hybrid HISS; or plain r²SCAN, whose gap is too narrow. The cell has 144 sites, on r²SCAN's lattice, with one mean-value k-point and smooth cutoffs centred on 510 eV (HSE06 and HISS) and 540 eV (DD-r²SCAN and r²SCAN). Each charge's start came from a search of many sites, shapes and spins in r²SCAN and HSE06, on an earlier build. HSE06 relaxed those starts. To find two states that a downhill path joins, one charge's structure is then given the other charge and relaxed. Each method relaxed both states at those spins, and followed each along the line through the minima, with closed shells kept unpolarised. Lower electronic states were searched for at both minima's structures, and not at the other points. The points take a looser SCF tolerance than the default, which moved a test's energy by under 0.2 meV. Where the carrier leaves its orbital on the defect, the difference of the two curves is extended as a straight line. Levels have Kumagai and Oba's correction (Phys. Rev. B 89, 195205), and count from that method's own band edges. The ions beyond the cell are added, as a second vibration that a point charge displaces, to the relaxation energies, Huang–Rhys factors, light, barriers and cross-sections. Cross-sections follow Alkauskas, Yan and Van de Walle (Phys. Rev. B 90, 075202), on each method's anharmonic curves. All take HSE06's electron–phonon coupling with the bands within 26 meV of the edge, uncorrected for the cell's charge, and a point charge's Sommerfeld factor at HSE06's harmonic mean mass. That analysis is by our own code. There is no spin–orbit coupling, dispersion term, vibrational entropy or narrowing of the gap by vibrations.", "lab_check": {"result": "This kind missed most of the marks that were set before it was compared with measurements. Only its levels passed. The figures are HSE06's, mostly for Si, Ge and GaN, and no gate oxide or silicon nitride was checked.", "levels": "Passed in HSE06 and DD-r²SCAN, and missed in the other two. 55 of 57 were found, and missed by 0.13 eV on average (10% of the gap), and by up to 0.67. DD-r²SCAN's missed by 0.13, HISS's by 0.18 and r²SCAN's by 0.28. Differences within a host missed by 0.14 eV, which is 90% of their mean size, though those over 0.2 eV had the right sign in 93% of pairs. The only three in oxides (Ga₂O₃ and ZnO) were all about 0.4 eV too shallow (34 to 71% of their depth). HSE06's gaps of GaN and AlN are 8% too narrow, and the other hybrids' 5 to 16% too wide. Oxides' gaps may be further off.", "relaxation_energies": "Missed. 20 were too large by 0.17 eV on average (53% of the measured mean), as an offset and not a factor, and the other hybrids' were larger still. In GaN about 0.07 eV of that comes from how the measured ones are defined. Changes within a host were good to 28%, and those over 0.1 eV had the right sign in 96% of pairs. Ten phonon energies were 37% too low, largely as they leave out the ions beyond the cell.", "light": "Missed. All 16 energies were too low, by 0.45 eV on average (17%; DD-r²SCAN's missed by 12% and HISS's by 11%) and by up to 1.3 in ZnO, though changes over 0.2 eV within a host all had the right sign. Ten widths in GaN were within 11% on average, but their order was unreliable.", "cross_sections": "Missed badly. 30 of 44 got a value. The 16 that release under three times their relaxation energy were off by a median factor of 10, and by up to 10⁵. The other 14 were off by a median factor of about 6,000, and by up to 10¹⁰ or more, nearly all too low, as were all 7 at attractive centres.", "barriers": "Missed. The cross-sections' own had a value for only 11, which missed by 0.02 eV on average, or as much as their size. Of the 16 classical barriers on the curves, 8 were under 0.1 eV, and the rest were 0.12 to 2.3 eV. So a high barrier or a small cross-section here doesn't show that the real capture is slow."}, "known_error": "A random sample, of 69 levels of 25 defects, was repeated in HSE06 in a cell about twice as large, at one k-point. In gaps over 2 eV the levels moved by 0.3% of the gap on average, the relaxation energies by 1.5% of their mean and the barriers by 5% of theirs. In narrower gaps those were 1.3%, 7% and 27%, the last mostly in a few cases. Cross-sections typically moved under twofold, but at worst by over 10⁵ (in Ge). By the later, fuller set of those repeats, about one in nine distances between the minima, and one in seven Huang–Rhys factors, moved by 10% or more. Searching 26 crossings in all coordinates changed their barriers by about 20% of their mean, and lowered 5 by over 0.1 eV. In a small cell, VASP's HSE06 repeated 172 sums of the two relaxation energies to 0.3% of their mean in the wider gaps, and to 0.5% in the narrower. In one more it ended in another electronic state, and was 55% higher. A barrier that rests on an extended curve is rough. Searching 61 defects again, with three times the random moves, found a lower state at 7 of their 183 stable charges (4%).", "definitions": "Q is the mass-weighted distance along the straight line from the higher charge's minimum (x = 0) to the lower's (x = 1). A charge's relaxation energy is its energy at the other's structure above its own minimum. Its phonon energy is from the cell's curvature along Q about that minimum, and its Huang–Rhys factor counts the phonons in its relaxation. A barrier on the curves is the least classical energy at which the two states meet, with the carrier at its band's edge. Tunnelling or a crossing off the line can make a real activation energy far lower, and a repulsive centre's field adds to it. Marcus's is (released − λ)²/4λ, for the mean relaxation energy λ, where the two are within twofold. A capture is inverted if it releases more than the final charge's relaxation energy. Light's energies are vertical ones, between the level and that band's edge. They're given where they lie in the gap and both charges keep the carrier on the defect, and don't show that it glows. A width is at half height, for a Gaussian. It takes one vibration along the line for all those in the cell, and so is narrower than they would give wherever soft and stiff ones both take part. A cross-section is for direct capture by many phonons alone, into one final structure, and is the coefficient over √(3kT/m), with the density-of-states mass. It leaves out capture through excited or hydrogen-like states, other vibrations, Auger capture and light, so a real one can be far larger. The carrier is taken to be in its band, though many oxides trap holes by themselves. A host's atom between the sites, with an empty site beside it, has sometimes just swung aside by about 1 Å, with its bonds whole. A small v is a vacancy.", "notes_with_values_in_HSE06_unless_they_name_another_method": ["Some of these results are doubtful; see the notes after them."], "band_gap_eV": {"HSE06": 7.82, "DD-r²SCAN": 10.58, "HISS": 8.97, "r²SCAN": 6.61}, "level_above_valence_band_eV": {"HSE06": 3.17, "DD-r²SCAN": 4.93, "HISS": 3.8, "r²SCAN": 2.43}, "distance_between_the_minima_u½Å": {"HSE06": 3.11, "DD-r²SCAN": 2.99, "HISS": 2.98, "r²SCAN": 3.11}, "longest_move_of_an_atom_Å": {"HSE06": 0.25, "DD-r²SCAN": 0.2, "HISS": 0.21, "r²SCAN": 0.26}, "part_of_each_relaxation_energy_from_ions_beyond_the_cell_eV": 0.33, "states": [{"charge": 0, "net_spin_μB": 1, "structure_in_HSE06": "One O lies between the sites, with 2 Si at 1.56 to 1.80 Å. One Ge lies 0.36 Å from a 4-fold site of Si, with 3 O at 1.75 to 1.76 Å and 1 Cu at 2.41 Å. One Cu lies between the sites, with 3 O at 2.03 to 2.50 Å and 1 Ge at 2.41 Å. A 4-fold site of Si is empty, 1.15 Å from the Si, 2.70 Å from the O and 2.81 Å from the Ge. A 2-fold site of O is empty, 2.73 Å from the Si, 4.26 Å from the O and 1.32 Å from the Ge. The two empty sites are 1.61 Å apart.", "relaxation_energy_eV": {"HSE06": 0.99, "DD-r²SCAN": 1.02, "HISS": 1.05, "r²SCAN": 0.88}, "phonon_energy_meV": {"HSE06": 26, "DD-r²SCAN": 28, "HISS": 28, "r²SCAN": 25}, "Huang_Rhys_factor": {"HSE06": 28.0, "DD-r²SCAN": 28.0, "HISS": 29.0, "r²SCAN": 24.0}}, {"charge": -1, "net_spin_μB": 0, "structure_in_HSE06": "One Si lies between the sites, with 4 O at 1.57 to 1.67 Å. One O lies between the sites, with 2 Si at 1.57 to 1.78 Å. One Ge lies 0.38 Å from a 4-fold site of Si, with 3 O at 1.80 to 1.81 Å and 1 Cu at 2.27 Å. One Cu lies between the sites, with 3 O at 2.06 to 2.60 Å and 1 Ge at 2.27 Å. A 4-fold site of Si is empty, 1.18 Å from the Si, 2.75 Å from the O and 2.81 Å from the Ge. A 2-fold site of O is empty, 2.77 Å from the Si, 4.31 Å from the O and 1.30 Å from the Ge. The two empty sites are 1.61 Å apart.", "relaxation_energy_eV": {"HSE06": 1.03, "DD-r²SCAN": 1.02, "HISS": 1.1, "r²SCAN": 0.97}, "phonon_energy_meV": {"HSE06": 24, "DD-r²SCAN": 24, "HISS": 27, "r²SCAN": 23}, "Huang_Rhys_factor": {"HSE06": 32.0, "DD-r²SCAN": 31.0, "HISS": 32.0, "r²SCAN": 30.0}}], "electron_capture": {"reaction": "Ge_Si–Cu_i(0) + e⁻ → Ge_Si–Cu_i(-1)", "centre": "neutral", "energy_released_eV": {"HSE06": 4.65, "DD-r²SCAN": 5.65, "HISS": 5.18, "r²SCAN": 4.18}, "barrier_on_the_curves_eV": {"HSE06": "over 2.5", "DD-r²SCAN": "over 2.5", "HISS": "over 2.5", "r²SCAN": "over 2.5"}, "Marcus's_barrier_eV": {"HSE06": "over 2.5", "DD-r²SCAN": "over 2.5", "HISS": "over 2.5", "r²SCAN": "over 2.5"}, "emitted_light_eV": {"HSE06": 3.62, "DD-r²SCAN": 4.64, "HISS": 4.07, "r²SCAN": 3.21}, "its_width_at_0_K_eV": {"HSE06": 0.57, "DD-r²SCAN": 0.57, "HISS": 0.59, "r²SCAN": 0.56}, "absorbed_light_that_frees_the_carrier_eV": {"HSE06": 5.64, "DD-r²SCAN": 6.67, "HISS": 6.23, "r²SCAN": 5.06}, "doubts_on_the_cross_section": "In HSE06 the capture releases over three times its relaxation energy, where one vibration gives far too little, and other routes usually take over.", "direct_multiphonon_cross_section_at_300_K_cm²": {"HSE06": "under 1e-24", "DD-r²SCAN": "under 1e-24", "HISS": "under 1e-24", "r²SCAN": "under 1e-24"}, "in_HSE06": {"coupling_eV_per_u½Å": 0.0074, "coupling_taken_at": "Ge_Si–Cu_i(-1)", "Sommerfeld_factor_at_300_K": 1.0}}, "hole_capture": {"reaction": "Ge_Si–Cu_i(-1) + h⁺ → Ge_Si–Cu_i(0)", "centre": "attractive", "energy_released_eV": {"HSE06": 3.17, "DD-r²SCAN": 4.93, "HISS": 3.8, "r²SCAN": 2.43}, "barrier_rests_on_an_extended_curve_in": "HSE06 and HISS", "barrier_on_the_curves_eV": {"DD-r²SCAN": "over 2.5"}, "Marcus's_barrier_eV": {"HSE06": 1.15, "DD-r²SCAN": "over 2.5", "HISS": 1.71, "r²SCAN": 0.61}, "emitted_light_eV": {"HSE06": 2.18, "DD-r²SCAN": 3.91, "HISS": 2.74, "r²SCAN": 1.55}, "its_width_at_0_K_eV": {"HSE06": 0.55, "DD-r²SCAN": 0.56, "HISS": 0.57, "r²SCAN": 0.53}, "absorbed_light_that_frees_the_carrier_eV": {"HSE06": 4.2, "DD-r²SCAN": 5.94, "HISS": 4.9, "r²SCAN": 3.4}, "doubts_on_the_cross_section": "In HSE06 the capture releases over three times its relaxation energy, where one vibration gives far too little, and other routes usually take over. With the coupling at Ge_Si–Cu_i(-1) instead, HSE06 gives 1.7e-23 cm². An attractive centre often captures much faster through its hydrogen-like states.", "direct_multiphonon_cross_section_at_300_K_cm²": {"HSE06": 7.9e-22, "DD-r²SCAN": "under 1e-24", "HISS": "under 1e-24", "r²SCAN": 1.5e-18}, "in_HSE06": {"coupling_eV_per_u½Å": 0.01, "coupling_taken_at": "Ge_Si–Cu_i(0)", "Sommerfeld_factor_at_300_K": 63.0, "coefficient_at_300_K_cm³_per_s": 4.5e-15, "cross_section_cm²": {"150 K": 3.5e-22, "450 K": 2.7e-21}, "its_activation_energy_near_300_K_eV": 0.06}}, "agreement_between_methods": {"the_level_lies": {"in the gap's lower half": "HSE06, DD-r²SCAN, HISS and r²SCAN"}, "the_lower_barrier_on_the_curves_is": {"the hole's": "HSE06, HISS and r²SCAN", "neither, within 0.05 eV or both too high": "DD-r²SCAN"}, "the_electron's_capture_is": {"inverted": "HSE06, DD-r²SCAN, HISS and r²SCAN"}, "the_hole's_capture_is": {"inverted": "HSE06, DD-r²SCAN, HISS and r²SCAN"}, "range_of_λ_among_the_hybrids_as_percent_of_its_mean": 7}, "atoms_in_HSE06": {"orbital_that_takes_the_carrier": "By Löwdin's projections at x = 0.5 and one k-point, which can make like atoms differ, it has 47% on Cu1 (mostly d), 26% on Ge1 (mostly p), 6% on O7 (mostly p) and 6% on O6 (mostly p), and 0% on the half of the atoms that is furthest from the defect.", "bonds_and_near_distances_that_change_most_Å_from_0_to_-1": ["O8–Cu1 2.124 → 2.519", "Ge1–Cu1 2.406 → 2.267", "O6–Ge1 1.750 → 1.806", "O5–Ge1 1.747 → 1.798", "O7–Ge1 1.760 → 1.805", "O8–Si3 1.657 → 1.621"], "columns": "atom | place at x = 0, in Å from the defect's middle | move to x = 1, in Å | moments at x = 0 and 1, in μB | Bader charges likewise", "nearest_atoms": ["O1 | 1.93 -1.51 -1.74 | 0.01 -0.10 0.03 | 0.00 0.00 | -1.66 -1.66", "Ge1 | -0.89 1.73 1.61 | -0.03 0.02 -0.04 | 0.23 0.00 | 1.95 1.69", "Cu1 | -1.65 -0.13 0.29 | 0.18 0.15 -0.08 | 0.48 0.00 | 0.76 0.44", "Si1 | 1.02 -0.79 -0.70 | 0.00 -0.05 -0.01 | 0.01 0.00 | 3.32 3.33", "O3 | 1.33 -0.96 0.89 | 0.05 -0.01 -0.02 | 0.01 0.00 | -1.67 -1.67", "O4 | -0.54 -1.36 -0.89 | 0.01 -0.07 -0.01 | 0.01 0.00 | -1.63 -1.65", "O5 | 0.76 2.02 2.11 | -0.01 0.10 0.03 | 0.04 0.00 | -1.48 -1.52", "O6 | -1.34 3.29 0.95 | 0.00 0.14 0.11 | 0.07 0.00 | -1.48 -1.53", "O7 | -1.73 1.52 3.14 | 0.04 0.14 0.05 | 0.07 0.00 | -1.48 -1.53", "Si2 | 1.77 -2.20 -3.40 | 0.00 -0.02 0.01 | 0.00 0.00 | 3.35 3.35", "Si3 | -3.21 -2.25 1.81 | -0.03 -0.02 -0.02 | 0.00 0.00 | 3.34 3.35"]}, "curves_in_HSE06": {"columns": "x | Q in u½Å | the cell's energy in eV above its own minimum, of Ge_Si–Cu_i(0) | of Ge_Si–Cu_i(-1). Brackets mark a point that the curve leaves out, as one charge's electrons are changing their state there or before it, and a dash one that wasn't obtained.", "points": ["-1.39 | -4.33 | 2.685 | 5.355", "-1.11 | -3.46 | 1.468 | 3.766", "-0.80 | -2.48 | 0.653 | 2.511", "-0.44 | -1.36 | 0.172 | 1.508", "0.00 | 0.00 | 0.000 | 0.699", "0.25 | 0.78 | 0.046 | 0.388", "0.50 | 1.55 | 0.178 | 0.171", "0.75 | 2.33 | 0.384 | 0.042", "1.00 | 3.11 | 0.661 | 0.000", "1.45 | 4.52 | 1.327 | 0.139", "1.95 | 6.04 | 2.239 | 0.598", "2.45 | 7.62 | (3.316) | 1.395", "2.99 | 9.29 | – | 2.590"]}, "host_crystal": {"primitive_cell_Å": ["4.9192 0.0000 0.0000", "-2.4596 4.2602 0.0000", "0.0000 0.0000 5.4160"], "supercell_matrix": [[-2, 1, 0], [-2, -3, 0], [2, 1, 2]], "nearest_image_Å": 13, "means_over_directions_in_r²SCAN": {"optical_permittivity": 2.4, "static_permittivity": 4.5, "mean_longitudinal_optical_phonon_meV": 124}, "masses_of_one_band_and_valley_in_HSE06": {"electron": {"density_of_states": 0.49, "harmonic_mean": 0.49}, "hole": {"density_of_states": 4.2, "harmonic_mean": 3.0}}}, "notes_on_the_results": {"notes_with_values_in_HSE06_unless_they_name_another_method": ["This Ge_Si–Cu_i(0) lies 1.14 eV above the lowest that was found at that charge, and so is metastable. The level between the two charges' lowest states is at 4.31 eV from the valence band's edge.", "Ge_Si–Cu_i(0) is never the lowest charge (a negative U), by at least 0.62 eV: +1 and -1 are equal at 4.93 eV from the valence band's edge.", "A level that involves a strongly relaxed state can depend on the cell. "]}, "run_times": ["HSE06 relaxation and search for lower electronic states in our DFT code, 4 runs (145 atoms): 20 to 40 s each on one H100.", "HSE06 in our DFT code: both charges' relaxations, the points of both curves, and the searches for lower electronic states (145 atoms): 157 s on one H100.", "HSE06 relaxation of the perfect supercell, and band edges in the primitive cell, in our DFT code (144 atoms): 15 s on one H200.", "HSE06 electron–phonon couplings with the band edges in our DFT code (145 atoms): 143 s on one H100.", "DD-r²SCAN in our DFT code: both charges' relaxations, the points of both curves, and the searches for lower electronic states (145 atoms): 277 s on one H100.", "DD-r²SCAN relaxation of the perfect supercell, and band edges in the primitive cell, in our DFT code (144 atoms): 14 s on one H200.", "HISS in our DFT code: both charges' relaxations, the points of both curves, and the searches for lower electronic states (145 atoms): 183 s on one H100.", "HISS relaxation of the perfect supercell, and band edges in the primitive cell, in our DFT code (144 atoms): 24 s on one H200.", "r²SCAN in our DFT code: both charges' relaxations, the points of both curves, and the searches for lower electronic states (145 atoms): 632 s on 32 vCPUs (AMD EPYC 9755).", "r²SCAN relaxation of the perfect supercell, and band edges in the primitive cell, in our DFT code (144 atoms): 10 s on 32 vCPUs (AMD EPYC)."]}